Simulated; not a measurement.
{"formula": "Y2Au3GaAl4", "space_group": "P-4m2", "property": "phonon-limited electrical resistivity", "method": {"name": "Harmonic phonons and their coupling to the electrons by linear response in r²SCAN, without spin–orbit coupling, and then the Boltzmann equation, whose result our own script scales to the converged plasma energy", "program": "dft", "known_error": "In our tests it gave 0.35 to 1.6 times the measured resistivities of 37 compounds, and typically 0.85 times."}, "notes": ["Ga and Al are ordered here on sites with like surroundings, over which a real sample may mix them at random. The resistivity is the ordered model's. Scattering by disorder is left out, and can far outweigh the phonons', so the disordered alloy's may be many times higher.", "The mesh of phonons stands for a supercell 12 Å wide. The electrons' smearing of 0.4 eV, with which the phonons were calculated, can hide a weak charge-density wave. For the sums over the Fermi surface, the phonons and their coupling were interpolated onto a much denser mesh.", "The resistivity that is given without an axis is the inverse of the conductivity's mean over directions, the mean free path is a mean too, and the plasma energy a root mean square.", "Spin–orbit coupling is left out, which may matter with Au.", "In our tests on 20 superconductors, λ in r²SCAN was typically 1.5 times the value inferred from experiment."], "values": {"resistivity_300K_microohm_cm": 18, "resistivity_by_axis_300K_microohm_cm": {"a": 15, "c": 32}, "resistivity_rise_300K_percent_per_K": 0.36, "resistivity_77K_microohm_cm": 3.3, "resistivity_of_8nm_wire_along_best_of_three_axes_300K_microohm_cm": 30, "current_weighted_mean_free_path_300K_nm": 8.7, "drude_lifetime_300K_fs": 10, "electronic_thermal_conductivity_by_wiedemann_franz_300K_W_per_m_K": 41, "plasma_energy_eV": 5.2, "plasma_energy_by_axis_eV": {"a": 5.7, "c": 4.0}, "root_mean_square_fermi_speed_1e6_m_per_s": 0.76, "states_of_both_spins_at_fermi_level_per_eV_per_atom": 0.35, "electron_phonon_coupling_lambda": 0.42, "transport_electron_phonon_coupling": 0.43, "phonon_energy_below_which_half_of_the_transport_coupling_lies_meV": 12, "phonon_energy_below_which_half_of_the_resistivity_at_77K_lies_meV": 9.3}, "structure": {"cell": {"a": 4.246, "c": 10.697}, "sites": [["Y", "2g", 0, 0.5, 0.2467], ["Au", "1a", 0, 0, 0], ["Au", "2g", 0, 0.5, 0.6346], ["Ga", "1b", 0.5, 0.5, 0], ["Al", "1c", 0.5, 0.5, 0.5], ["Al", "1d", 0, 0, 0.5], ["Al", "2g", 0, 0.5, 0.8628]], "relaxed_in": "r²SCAN", "starting_structure": "a calculated one from the Alexandria database"}, "ground_state": {"method": "r²SCAN", "program": "dft", "energy_above_hull_meV_per_atom": 3, "magnetic_order": "none"}, "notes_on_the_results": {"notes": ["In μΩ cm, the resistivity is 1207 times the transport coupling, λ_tr, over the square of the plasma energy in eV, times 0.96 for how fully 300 K excites the phonons, and times 0.99 for the rest: the current favours the states that scatter least, and the bands change within kT of the Fermi level. The rise with temperature and the value at 77 K are by Ziman's formula, which at 77 K lay 10 to 80% above the full Boltzmann equation in our tests.", "The wire is a square one along a, the best of three directions at right angles, whose walls scatter every electron diffusely. Wires in other directions may differ: in our two tests on cubic metals, they gave up to 7% more in NiAl, and about twice as much in ReO₃.", "The mean free path isn't scaled to the converged plasma energy, and its convergence with the mesh for the Fermi surface wasn't checked. With an eighth of the points on the mesh for the Fermi surface, the resistivity comes out 1% lower, and changes by up to 2% along single directions, and the wire's differs by under 1%. The full mesh's density of states is within 3% of the converged one. The phonons' own mesh wasn't refined. At q = (0, 0, 0.5), q = (0.5, 0, 0.5) and q = (0.5, 0.5, 0.5) in the reciprocal axes of the cell that is given, where a distortion would double the primitive cell, the phonons are merely interpolated, so an instability there could be missed."]}, "run_times": {"this_property": ["r²SCAN single point, 2 runs (10 atoms): 15 s (64 k-points) and 34 s (432 k-points) on 4 vCPUs (Intel Xeon).", "r²SCAN relaxation (10 atoms, 196 k-points, 2 steps): 16 s on 4 vCPUs (Intel Xeon).", "r²SCAN DFPT electron–phonon coupling with its ground state, Boltzmann resistivity and Eliashberg equations (10 atoms, 216 k-points, 8-point q-mesh, 4,096-point fine k- and q-mesh): 29 min on 60 vCPUs (Intel Xeon).", "Together these used 30 vCPU-hours."]}}